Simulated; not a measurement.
{"material": "amorphous Si₅₇B₄₃ oxide", "family": "silicate glasses and oxynitrides", "design": {"base": "Si", "second": "B", "second_percent": 43, "third": null, "third_percent": 0, "fourth": null, "fourth_percent": 0, "nitrogen": 0}, "nominal_atomic_percent": {"B": 15.44, "O": 64.09, "Si": 20.47}, "method": "One cell of this glass, which learned potentials quenched from the melt and DFT then relaxed. One cell's values scatter about the glass's. Springs kept the hot anions from pairing. So fast a quench leaves more disorder than a real glass has, and the composition may really crystallise or unmix. VASP then calculated the cells in r²SCAN+rVV10 at one k-point, without spin. A cell counts as relaxed if no force is over 0.15 eV/Å. A learned potential proposes how the ions follow a strain or a field, and directions in which it slides are pinned. That can leave one cell's modulus a fifth too high. The moduli are Voigt's averages, an upper bound. Neighbours are counted within 1.32 times the cation's usual distance to its three nearest anions, and their means are over the cations. The mean bond length averages each kind of bond's median. The formation energy is from the elements' crystals and molecules, whose runs had their own cutoff and k-meshes, with no correction. The electrons' responses are plain r²SCAN's. The spectrum is of independent electrons on a finer mesh, with the empty bands raised by HSE06's shift. Tauc's line is fitted where α is 30,000 to 200,000 per cm, and no gap is given where it ends well below the cells' lowest transitions. The index is at 633 nm, from ε∞ in a finite field, with that spectrum's dispersion.", "check_against_measurements": {"summary": "Against measurements on dense films and bulk glasses of oxides and oxynitrides, this method's mean error, and its root-mean-square error in a change, were: density 1% low and 5% (45 cases); Young's modulus 18% low and 21% (29 cases); index 1% high and 3% (34 cases); dielectric constant κ 3% low and 37% (76 cases); Tauc gap 13% low and 23% (31 cases, and 1 with no value). Over amorphous materials of all sorts, they were 1% high and 2% for 50 bond lengths, and 1% high and 13% for 53 coordination numbers. No formation energy or thermal conductivity was compared.", "properties": {"density": {"bar": "met", "least_change_taken_as_resolved": "12%"}, "Young's modulus": {"bar": "missed, with an error in a change of 21% (23% among films), against a bar of 11% and 64% for predicting no change", "least_change_taken_as_resolved": "26%"}, "refractive index": {"bar": "missed, with an error in a change of 4.1% among films, against a bar of 3.5% and 19% for predicting no change", "least_change_taken_as_resolved": "7%"}, "dielectric constant κ": {"bar": "missed, with an error in a change of 37% (45% among films), against a bar of 15% and 90% for predicting no change", "least_change_taken_as_resolved": "45%"}, "Tauc gap": {"bar": "missed, with an error in a change of 23%, against a bar of 9% and 39% for predicting no change", "least_change_taken_as_resolved": "26%"}, "mean bond length": {"bar": "missed, with an error in a change of 2.7% among films, against a bar of 2% and 22% for predicting no change", "least_change_taken_as_resolved": "4%"}, "mean coordination number": {"bar": "missed, with an error in a change of 13% (15% among films), against a bar of 10% and 69% for predicting no change", "least_change_taken_as_resolved": "17%"}}}, "atoms_in_the_cell": {"B": 16, "O": 66, "Si": 21}, "density_g_per_cm3": 2.06, "youngs_modulus_gpa": 45.417, "mean_coordination": 3.541, "mean_bond_length_angstrom": 1.53, "formation_energy_ev_per_atom": -2.781, "static_dielectric_constant": 3.585, "refractive_index": 1.459, "tauc_gap_ev": 8.145, "bulk_modulus_gpa": 31.264, "shear_modulus_gpa": 18.053, "electronic_dielectric_constant": 2.108, "hse06_gap_between_levels_at_gamma_ev": 7.403, "failures": [], "structure_from_the_learned_potential": {"cubic_cell_side_angstrom": 11.338, "positions_angstrom": {"B": [[5.005, 8.865, 4.322], [10.162, 5.723, 9.579], [4.517, 4.578, 6.839], [5.66, 10.275, 6.391], [10.437, 1.176, 3.141], [6.798, 5.791, 6.905], [2.492, 8.973, 3.718], [5.828, 7.185, 2.408], [9.528, 7.133, 4.144], [9.169, 0.053, 9.375], [2.406, 5.791, 4.569], [3.809, 7.401, 9.912], [2.146, 0.456, 4.773], [6.359, 4.1, 10.443], [1.057, 9.726, 5.59], [4.743, 2.408, 9.602]], "O": [[8.108, 1.148, 6.045], [3.714, 5.39, 7.568], [9.424, 10.316, 10.188], [1.123, 10.84, 1.261], [6.799, 10.518, 7.127], [0.315, 1.532, 2.657], [9.653, 6.569, 1.14], [7.514, 1.559, 3.528], [6.888, 10.151, 10.557], [10.757, 4.529, 9.915], [0.142, 9.335, 6.534], [5.379, 3.627, 9.608], [5.667, 8.129, 3.379], [6.938, 11.208, 1.642], [4.502, 10.914, 6.766], [10.664, 6.911, 10.102], [10.042, 1.764, 4.312], [2.393, 8.758, 2.373], [9.213, 8.166, 7.597], [3.932, 6.34, 10.75], [2.512, 1.739, 5.025], [6.414, 1.344, 10.923], [2.722, 1.713, 1.514], [10.135, 7.538, 5.282], [2.725, 1.413, 7.587], [10.394, 4.686, 6.159], [9.304, 5.785, 3.98], [1.131, 6.018, 7.284], [9.061, 10.0, 5.76], [3.542, 6.222, 4.476], [1.971, 4.92, 9.499], [6.8, 6.702, 7.939], [8.553, 8.926, 0.871], [1.363, 3.48, 6.664], [9.086, 5.779, 8.768], [4.59, 8.517, 10.051], [5.817, 4.912, 6.585], [6.09, 5.013, 0.064], [8.289, 3.553, 5.021], [9.137, 8.043, 3.229], [7.963, 5.81, 6.185], [7.084, 6.974, 1.887], [9.575, 0.317, 2.482], [3.683, 9.141, 4.352], [0.793, 5.715, 0.497], [3.698, 2.182, 10.467], [1.596, 10.985, 5.723], [4.618, 10.763, 0.222], [5.781, 9.425, 5.324], [1.36, 8.923, 4.52], [4.03, 3.401, 6.329], [2.281, 0.015, 3.483], [8.894, 1.293, 9.879], [2.452, 9.267, 11.116], [9.192, 11.209, 8.038], [2.85, 7.355, 8.922], [8.009, 7.96, 9.85], [0.271, 8.329, 0.851], [1.205, 5.301, 4.749], [1.382, 3.213, 11.297], [5.039, 1.494, 8.625], [4.806, 6.424, 1.899], [3.703, 4.178, 0.908], [3.434, 10.76, 9.171], [7.629, 3.582, 10.358], [8.378, 2.051, 1.055]], "Si": [[8.484, 1.997, 4.748], [11.036, 6.912, 0.36], [8.256, 9.303, 10.681], [8.284, 7.176, 8.478], [0.638, 4.86, 6.25], [2.397, 5.923, 8.315], [3.943, 0.442, 8.035], [1.543, 9.288, 1.101], [6.171, 11.194, 0.204], [0.884, 4.591, 10.644], [3.791, 9.871, 10.46], [2.655, 2.532, 6.428], [9.978, 8.769, 6.31], [8.274, 11.042, 6.728], [8.563, 7.598, 1.781], [4.624, 5.49, 0.591], [1.627, 0.728, 2.175], [2.912, 2.852, 0.379], [8.079, 0.901, 2.169], [9.013, 4.935, 5.338], [7.89, 2.08, 10.856]]}}, "structure_relaxed_by_dft": {"cubic_cell_side_angstrom": 11.359, "positions_angstrom": {"B": [[5.028, 8.856, 4.341], [10.186, 5.734, 9.585], [4.519, 4.599, 6.859], [5.668, 10.289, 6.408], [10.457, 1.184, 3.145], [6.808, 5.803, 6.92], [2.501, 8.98, 3.727], [5.853, 7.165, 2.435], [9.547, 7.142, 4.153], [9.188, 0.054, 9.395], [2.388, 5.826, 4.584], [3.807, 7.414, 9.952], [2.148, 0.459, 4.787], [6.365, 4.113, 10.44], [1.059, 9.74, 5.612], [4.752, 2.41, 9.611]], "O": [[8.106, 1.129, 6.043], [3.718, 5.437, 7.566], [9.445, 10.33, 10.204], [1.124, 10.861, 1.273], [6.805, 10.528, 7.151], [0.328, 1.531, 2.681], [9.679, 6.59, 1.122], [7.537, 1.577, 3.523], [6.914, 10.182, 10.565], [10.791, 4.54, 9.911], [0.136, 9.347, 6.552], [5.378, 3.636, 9.613], [5.698, 8.07, 3.444], [6.961, 11.249, 1.623], [4.512, 10.938, 6.776], [10.692, 6.925, 10.104], [10.051, 1.759, 4.322], [2.367, 8.772, 2.382], [9.223, 8.181, 7.612], [3.921, 6.36, 10.8], [2.512, 1.745, 5.048], [6.426, 1.359, 10.922], [2.724, 1.711, 1.511], [10.146, 7.557, 5.294], [2.727, 1.412, 7.609], [10.408, 4.71, 6.185], [9.319, 5.789, 3.998], [1.129, 6.032, 7.309], [9.072, 10.013, 5.776], [3.517, 6.273, 4.483], [1.991, 4.917, 9.503], [6.815, 6.712, 7.957], [8.565, 8.945, 0.871], [1.353, 3.487, 6.679], [9.101, 5.793, 8.782], [4.602, 8.527, 10.082], [5.822, 4.924, 6.602], [6.094, 5.029, 0.04], [8.316, 3.551, 5.056], [9.169, 8.046, 3.222], [7.972, 5.822, 6.196], [7.107, 6.989, 1.888], [9.594, 0.34, 2.464], [3.709, 9.153, 4.326], [0.798, 5.728, 0.472], [3.715, 2.178, 10.487], [1.582, 11.01, 5.735], [4.643, 10.785, 0.212], [5.79, 9.433, 5.346], [1.387, 8.928, 4.556], [4.015, 3.415, 6.377], [2.291, 0.019, 3.496], [8.918, 1.293, 9.91], [2.472, 9.3, 11.149], [9.189, 11.231, 8.055], [2.84, 7.371, 8.964], [8.027, 7.974, 9.874], [0.279, 8.347, 0.824], [1.198, 5.318, 4.776], [1.394, 3.218, 11.303], [5.047, 1.491, 8.635], [4.831, 6.407, 1.918], [3.716, 4.173, 0.904], [3.46, 10.772, 9.186], [7.636, 3.592, 10.351], [8.382, 2.079, 1.046]], "Si": [[8.495, 1.996, 4.761], [11.062, 6.93, 0.34], [8.277, 9.323, 10.699], [8.298, 7.193, 8.498], [0.631, 4.873, 6.276], [2.404, 5.944, 8.333], [3.95, 0.438, 8.047], [1.543, 9.31, 1.099], [6.193, 11.23, 0.185], [0.898, 4.596, 10.647], [3.81, 9.888, 10.48], [2.648, 2.535, 6.454], [9.993, 8.784, 6.327], [8.28, 11.053, 6.745], [8.586, 7.611, 1.773], [4.633, 5.493, 0.596], [1.636, 0.729, 2.185], [2.922, 2.848, 0.373], [8.098, 0.923, 2.158], [9.025, 4.945, 5.36], [7.906, 2.096, 10.861]]}}, "run_times": ["melt and quench on the learned potential PET-MAD-S 1.6, 4 runs (103 atoms): 3,128 to 8,775 s each on 4 vCPUs (AMD EPYC, Intel Xeon).", "r²SCAN+rVV10 relaxation in VASP, 6 runs (103 atoms): 243 to 1,478 s each on 16 vCPUs (AMD EPYC, Intel Xeon).", "r²SCAN response to a field in VASP, 4 runs (103 atoms): 1,068 to 1,811 s each on 16 vCPUs (AMD EPYC).", "r²SCAN response to a field in VASP (again, by damped steps, as the Born charges had missed their sum rule), 4 runs (103 atoms): 1,287 to 3,135 s each on 16 vCPUs (AMD EPYC, Intel Xeon).", "r²SCAN+rVV10 force constants in VASP, 4 runs (103 atoms): 447 to 505 s each on 16 vCPUs (AMD EPYC, Intel Xeon).", "r²SCAN+rVV10 elastic constants in VASP, 6 runs (103 atoms): 625 to 2,068 s each on 16 vCPUs (AMD EPYC).", "HSE06 levels in VASP, 4 runs (103 atoms): 98 to 170 s each on 16 vCPUs (AMD EPYC, Intel Xeon).", "r²SCAN optical spectrum in VASP, 4 runs (103 atoms): 401 to 750 s each on 16 vCPUs (AMD EPYC, Intel Xeon).", "melt and quench on the learned potential PET-MAD-S 1.6 (with VASP's single points, to correct its pressure), 2 runs (103 atoms): 4,504 to 7,052 s each on 4 vCPUs (AMD EPYC)."]}